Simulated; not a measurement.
{"formula": "TaSiAs", "space_group": "P4/nmm", "property": "Seebeck coefficient against doping and temperature", "of": {"carriers": "holes"}, "method": {"name": "Boltzmann equation at a constant relaxation time, on HSE06's bands with spin–orbit coupling, as our own script fitted them to its levels and r²SCAN's", "program": "The DFT code and BoltzTraP2 26.3.1", "known_error": "In our tests on five undoped semimetals at 300 K, it had the wrong sign in two, and missed the measured coefficients by 8 to 79 μV/K, while it gave another, Fe₂VAl, a false gap of about 1 eV. In later tests with the DFT code on ScAs and WSi₂, whose bands overlap by over 1 eV, it had the right signs, and missed their small coefficients by up to 7 μV/K. Our only test on a doped crystal whose bands overlap by over 0.1 eV in r²SCAN was Cu₃SbSe₄, which is really a semiconductor, and there it missed measured coefficients by up to 370 μV/K."}, "notes": ["BoltzTraP2 interpolated the bands from 676 k-points that symmetry leaves distinct, and misses further points near the edges by about 4 meV.", "Each mass is that of one parabolic band with as many holes and the same conductivity or Seebeck coefficient. Those are of the holes alone, and count the undoped crystal's own among them.", "The values without an axis are for grains of all orientations side by side.", "While one sign of carrier conducts, the coefficient depends on how the relaxation time changes with energy, and not on its length. The second set of values has scattering in proportion to the density of states, which in doped crystals missed measurements by more, nearly always falling short, and sometimes had the wrong sign. Among undoped semimetals it had the measured sign in CoSi, NbP, NbAs, TaAs and ScAs, but on r²SCAN's bands not in Fe₂VAl.", "Doping only moves the Fermi level in the static crystal's bands, which is crude at 10²¹ per cm³. Phonon drag and polarons are left out, and whether the crystal can be so doped or so heated isn't calculated."], "caution": "Some of these results are doubtful; see the notes after them.", "structure": {"origin_choice": 2, "cell": {"a": 3.502, "c": 7.869}, "sites": [["Ta", "2c", 0.25, 0.25, 0.2546], ["Si", "2a", 0.75, 0.25, 0], ["As", "2c", 0.25, 0.25, 0.6126]], "relaxed_in": "r²SCAN", "starting_structure": "a measured one from the Crystallography Open Database"}, "values": {"net_doping_per_cm3": [1e+18, 1e+19, 1e+20, 1e+21], "seebeck_coefficient_microvolt_per_K": {"300 K": [7, 7, 8, 9], "600 K": [2, 2, 3, 13], "900 K": [0, 0, 1, 12]}, "seebeck_coefficient_with_scattering_by_density_of_states_microvolt_per_K": {"300 K": [-2, -2, 0, 12], "600 K": [-6, -6, -4, 11], "900 K": [-5, -5, -3, 12]}, "seebeck_coefficient_by_axis_microvolt_per_K": {"a": {"300 K": [19, 20, 21, 21], "600 K": [15, 16, 18, 29], "900 K": [13, 13, 15, 29]}, "c": {"300 K": [-14, -14, -14, -20], "600 K": [-25, -25, -25, -29], "900 K": [-28, -28, -29, -35]}}, "conductivity_over_relaxation_time_1e18_per_ohm_m_s": {"300 K": [110, 110, 120, 130], "600 K": [120, 120, 120, 130], "900 K": [130, 130, 130, 130]}, "conductivity_over_relaxation_time_by_axis_1e18_per_ohm_m_s": {"a": {"300 K": [110, 110, 110, 140], "600 K": [120, 120, 120, 140], "900 K": [130, 130, 130, 140]}, "c": {"300 K": [130, 130, 120, 110], "600 K": [120, 120, 120, 110], "900 K": [120, 120, 120, 110]}}, "undoped_seebeck_coefficient_microvolt_per_K": {"300 K": 7, "600 K": 2, "900 K": 0}, "undoped_seebeck_coefficient_with_scattering_by_density_of_states_microvolt_per_K": {"300 K": -2, "600 K": -6, "900 K": -5}, "undoped_seebeck_coefficient_by_axis_microvolt_per_K": {"a": {"300 K": 19, "600 K": 15, "900 K": 13}, "c": {"300 K": -14, "600 K": -25, "900 K": -28}}, "undoped_conductivity_over_relaxation_time_1e18_per_ohm_m_s": {"300 K": 110, "600 K": 120, "900 K": 130}, "undoped_conductivity_over_relaxation_time_by_axis_1e18_per_ohm_m_s": {"a": {"300 K": 110, "600 K": 120, "900 K": 130}, "c": {"300 K": 130, "600 K": 120, "900 K": 120}}, "undoped_carriers_of_each_sign_per_cm3": {"300 K": 6.1e+20, "600 K": 7.3e+20, "900 K": 9.1e+20}, "fermi_level_below_the_valence_band_top_eV": {"300 K": [0.47, 0.47, 0.47, 0.54], "600 K": [0.46, 0.46, 0.47, 0.54], "900 K": [0.46, 0.46, 0.47, 0.54]}, "conductivity_mass_in_electron_masses": {"300 K": [0.37, 0.37, 0.38, 0.42], "600 K": [0.41, 0.41, 0.41, 0.46], "900 K": [0.46, 0.46, 0.47, 0.51]}, "seebeck_mass_in_electron_masses": {"300 K": [2.0, 2.0, 2.0, 1.7], "600 K": [1.7, 1.7, 1.7, 1.6], "900 K": [1.5, 1.5, 1.5, 1.4]}, "highest_power_factor_over_relaxation_time_1e10_W_per_m_K2_s": {"300 K": 1.0, "600 K": 2.2, "900 K": 1.8}, "doping_at_that_power_factor_per_cm3": {"300 K": 1e+21, "600 K": 1e+21, "900 K": 1e+21}, "seebeck_coefficient_at_that_power_factor_microvolt_per_K": {"300 K": 9, "600 K": 13, "900 K": 12}, "overlap_of_these_bands_eV": 0.78}, "ground_state": {"method": "r²SCAN", "program": "dft", "energy_above_hull_meV_per_atom": 0, "magnetic_order": "none"}, "notes_on_the_results": {"notes": ["The bands are r²SCAN's, corrected by a fit to HSE06's own levels at 80 k-points. Near the edges the fit misses a point that is left out of it by about 10 meV, on average.", "The bands have an overlap of 0.78 eV, against an overlap of 0.73 eV in r²SCAN with spin–orbit coupling. A narrow gap or an overlap can change much with the method, and these results with it.", "Within 0.3 eV of their top, the valence bands have maxima at Z (one valley). Valleys with a barrier of under 15 meV between them count as one.", "If the real crystal has a gap, even HSE06 may leave it too narrow or closed, since the structure was relaxed without one, which can move the bonds that set it.", "The undoped crystal's own electrons and holes change the coefficient by 10 μV/K or more up to 10²¹ per cm³ at 300 K, up to 10²¹ at 600 K and up to 10²¹ at 900 K, and the second set's often at heavier doping and lower temperature too. Those values hang on the overlap, and on giving electrons and holes the same relaxation time.", "The undoped values hang on the overlap, and the coefficient above all on the assumption that electrons and holes have the same relaxation time. At 300 and 600 K the two sets disagree even in its sign, so the bands alone don't settle it.", "The highest power factor is sought among the dopings of 10¹⁷ to 10²¹ per cm³ that give the coefficient the carriers' own sign, and leave the Fermi level within 0.5 eV of the overlap. At 300, 600 and 900 K it is still rising at one of those limits. At 300, 600 and 900 K its coefficient is under 100 μV/K in size, so the carriers' own conduction of heat would leave a poor thermoelectric."]}, "run_times": {"this_property": ["r²SCAN+SOC single point with band energies, 9 runs (6 atoms, 576 k-points): from 9 s (bands at 50 k-points) to 23 s (bands at 131 k-points) on 16 vCPUs (AMD EPYC), summing to 2.3 min.", "Gaussian-process model of a hybrid's correction to the bands, 4 runs: 2 s each on 4 vCPUs (AMD EPYC), summing to 8 s.", "HSE06+SOC single point with band energies, 3 runs (6 atoms, 64 k-points, light settings): from 4.3 min (bands at 20 k-points) to 5.1 min (bands at 25 k-points) on 16 vCPUs (AMD EPYC), summing to 14 min.", "BoltzTraP2, band interpolation and Boltzmann transport (6 atoms, 8 bands, 676 irreducible k-points): 25 s on 4 vCPUs (AMD EPYC).", "BoltzTraP2, band interpolation and search for valleys (6 atoms, 8 bands, 676 irreducible k-points): 21 s on 4 vCPUs (AMD EPYC).", "Together these used 4.5 vCPU-hours."]}}